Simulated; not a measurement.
{"film": "amorphous In–Ga–Zn oxide (In:Ga:Zn = 2:1:2)", "defect": "one added H", "method": "Plane-wave PAW DFT in VASP 6.6.1, with the potentials In_d, Ga_d_GW, Zn, O and H, at 450 eV, in a periodic amorphous cell of about 72 metal atoms, made self-consistent at the one k-point (¼, ¼, ¼). Each run begins with a rough one in PBEsol, which in a charged cell gives a BRMIX warning, as it starts from neutral atoms. Every run is a single point at a structure that r²SCAN relaxed in our DFT code, in a cell that a learned potential had quenched. A defect's structure is a minimum from a search about one site. It needn't be the lowest there, nor its charge the stable one. The cell has one defect for about 100 O, and a uniform background cancels any charge. Its O are matched to the perfect film's by the least movement, which also names any vacant site, and a distance from the defect is from the nearest of that site and its H. r²SCAN and LAK are meta-GGAs, and HSE06 is a screened hybrid. A shift is a core electron's binding energy, as XPS sees it, less its element's mean in the perfect cell. An initial-state shift has no hole, and is that of the depth of r²SCAN's 1s level, for the metals too. A shift with the hole comes from the cost in total energy of taking an electron from one atom's O 1s, In 3d, Ga 2p or Zn 2p shell and out of the cell, while the valence electrons relax, without spin, and the atoms and the other core electrons are held. That cost less the 1s level's depth is set against its mean over eight O, or two atoms of that metal, drawn at random from the perfect cell, and the difference is added to the initial-state shift. A defect's cell is aligned with the perfect one on the levels of the half of the atoms that lie furthest from the defect. The atoms described are any hydroxyl's O, the nearest metal to any H on metal and, where electrons are trapped, the nearby metal or pair of metals whose spheres gain most s electrons in r²SCAN. Beside an H, those must also match the metals that hold the electrons in our DFT code. If that leaves no O or no metal, the most changed one is added, which is that within 4 Å whose 1s level the defect moves most, up or down. In, Ga and Zn count as bonded to O within 2.65, 2.35 and 2.5 Å, and to H within 2.45, 2.2 and 2.25, and H to O within 1.3.", "film's_making": "The film is modelled by 7 cubic, periodic and stoichiometric cells of 161 atoms, with no surface and no hydrogen of their own. A learned potential cooled each from a melt, at 10 K/ps from 1,900 to 700 K, at no pressure. 1 more of this film's cells was dropped for beginning to crystallise. r²SCAN relaxed the cells to zero pressure, though a cube keeps a shear stress of about 1 GPa, and aged them: it put a vacancy (neutral, and +2) or a proton at each O, or a hydride beside each metal atom, relaxed, undid that and relaxed again, and kept any form that was over 0.04 eV lower with no O–O or metal–metal bond. A wider search can still find lower ones. A sputtered or ALD film isn't made so, and its structure may differ.", "known_errors": "An initial-state shift can have the wrong sign beside a defect: in our first 450 or so defects, r²SCAN's hole added 0.4 to 1.0 eV at a hydroxyl, and took 0.3 to 1.0 eV from a metal with trapped electrons, 0.2 ± 0.1 from a hydride's metal and 0.1 ± 0.2 from an O beside a vacancy. Beside a charged defect that was alone, with no free carriers, the shifts would be roughly 0.2 eV higher for each positive charge and lower for each negative one, which can be 100% of them, and that isn't added. The few drawn atoms leave the zero of the shifts with a hole unsure by about 0.04 eV, or 8% of a shift of 0.5 eV. In five defects' cells, a cutoff of 600 eV or four k-points moved r²SCAN's shifts by at most 0.01 eV, or 2% of their mean size. Between gases, such shifts were within about 5% of those of PySCF with all electrons, though each metal had only two or three gases. No larger cell was tried, and no second code has repeated a film.", "lab_check": "Against hydroxyls' measured O 1s shifts in eight crystalline hydroxides and oxyhydroxides, r²SCAN's were 14% (0.16 eV) off on average, mostly too small, which passes our bar of 25%. LAK's and HSE06's were 12% off. In amorphous InGaZnO₄, ZnGa₂O₄ and ZnAl₂O₄, seven separations of O 1s from a metal's line, less the same in that metal's own oxide, were 92% (0.23 eV) off in r²SCAN, which misses that bar, though the sources themselves scatter by 0.1 to 0.3 eV. The shifts of metal–metal bonds in GaSe and InSe had the right sign and were 33% too small, but are too few for a test. No shift at a vacancy or a hydride was checked.", "series": "XPS shifts: added H atoms in amorphous In–Ga–Zn oxide (In:Ga:Zn = 2:1:2)", "cell": {"name": "cell 2, site 97", "atoms_with_no_defect": "In28 Ga14 Zn28 O91", "side_Å": 12.71, "film's_density_g/cm³": 6.03}, "charge": "−1", "hydrogen_is": "a hydroxyl", "atoms_within_4_Å_of_the_defect_or_described_below,_by_their_numbers_in_this_cell,_xyz_in_Å": "H 161: 0.00 0.00 0.00; O 123: 0.91 0.12 -0.36; O 125: -1.54 -1.22 -0.16; O 129: -1.12 1.66 -0.67; Ga 28: 0.42 1.56 -1.66; In 14: 0.55 -1.69 -1.59; O 107: 0.70 -1.46 2.03; Zn 49: -2.58 0.29 0.58; In 19: 2.33 -0.28 1.34; Zn 51: -0.56 -2.53 0.99; In 24: -0.18 2.65 1.19; O 74: 0.02 -0.03 -2.96; O 99: 1.15 1.23 2.43; O 137: -1.64 1.34 2.13; O 97: 0.76 -3.24 -0.24; In 4: -0.43 -0.11 3.35; O 93: 1.03 3.20 -0.47; Zn 66: -2.71 -1.98 -1.56; O 75: 2.51 -1.58 -2.37; O 134: -1.02 -2.53 -2.65; O 158: 3.67 1.13 0.22; O 114: 1.77 1.93 -2.82; In 8: 4.18 -1.13 -0.60", "about_this_form": ["In r²SCAN this form's highest filled level lies over the conduction edge or within 0.3 eV of it, so in a larger cell the band may take its electrons.", "Its H is bonded as at charge +1, and metals nearby trap the two further electrons. Except in Ga-rich films with no In, such forms nearly always lie over their site's form at +1 in HSE06, even with the Fermi level at the conduction edge."], "atoms": [{"line": "O 1s of atom 123", "is": "a hydroxyl's O", "neighbours_(and_how_many_O_each_metal_has)": "Ga at 2.00 Å (5 O), In at 2.22 Å (6 O), In at 2.26 Å (5 O); H at 0.983 Å", "from_the_defect_Å": 0.98, "in_the_perfect_film": "Ga at 1.88 Å (5 O), In at 2.08 Å (5 O), In at 2.12 Å (6 O)", "moved_from_there_Å": 0.42, "initial-state_shift_in_r²SCAN_eV": 1.08, "of_which_the_change_from_the_perfect_film_eV": 1.53, "shift_with_the_hole_eV": {"r²SCAN": 1.73, "LAK": 1.86, "HSE06": 1.71}}, {"line": "In 3d of atom 8", "is": "a metal with a share of the trapped electrons", "neighbours": "O at 2.16, 2.18, 2.35, 2.46 and 2.47 Å; nearest metal In at 2.81 Å", "from_the_defect_Å": 4.37, "in_the_perfect_film": "O at 2.07, 2.09, 2.12, 2.21 and 2.26 Å; nearest metal Zn at 2.94 Å", "moved_from_there_Å": 0.26, "s_electrons_gained_in_r²SCAN": 0.16, "initial-state_shift_in_r²SCAN_eV": 0.19, "of_which_the_change_from_the_perfect_film_eV": -0.3, "shift_with_the_hole_eV": {"r²SCAN": -0.6, "LAK": -0.62, "HSE06": -0.74}}, {"line": "In 3d of atom 19", "is": "a metal with a share of the trapped electrons", "neighbours": "O at 2.13, 2.21, 2.24, 2.26 and 2.33 Å; nearest metal In at 2.81 Å", "from_the_defect_Å": 2.71, "in_the_perfect_film": "O at 2.08, 2.08, 2.08, 2.10 and 2.28 Å; nearest metal Ga at 3.20 Å", "moved_from_there_Å": 0.28, "s_electrons_gained_in_r²SCAN": 0.06, "initial-state_shift_in_r²SCAN_eV": 0.32, "of_which_the_change_from_the_perfect_film_eV": 0.12, "shift_with_the_hole_eV": {"r²SCAN": -0.3, "LAK": -0.33, "HSE06": -0.42}}], "other_atoms_within_4_Å": {"columns": "the atom (and its neighbours), its distance from the defect in Å, its initial-state shift in r²SCAN, and the change in that from the perfect film, in eV", "rows": ["O 125 (InZn3) 1.97 -0.34 0.08", "O 129 (In2GaZn) 2.11 -0.27 0.04", "Ga 28 (5 O) 2.32 0.33 0.47", "In 14 (6 O) 2.38 -0.12 0.38", "O 107 (In3Zn) 2.59 -0.08 -0.14", "Zn 49 (5 O) 2.66 -0.03 0.13", "Zn 51 (4 O) 2.78 -0.36 -0.03", "In 24 (6 O) 2.91 0.20 0.03", "O 74 (In2GaZn) 2.96 -0.05 0.20", "O 99 (In4) 2.96 0.48 -0.18", "O 137 (In2GaZn) 3.00 0.69 0.10", "O 97 (InGaZn) 3.34 -0.41 0.08", "In 4 (6 O) 3.38 0.20 0.04", "O 93 (In2GaZn) 3.40 0.04 -0.05", "Zn 66 (4 O) 3.70 0.18 0.08", "O 75 (In3Ga) 3.79 0.01 -0.15", "O 134 (In2Zn2) 3.81 -0.05 0.22", "O 158 (In2GaZn, was In2Ga) 3.84 0.02 -0.48", "O 114 (InGaZn) 3.85 -0.15 0.19"]}, "initial-state_shifts_in_r²SCAN_of_the_cell's_90_O_other_than_a_hydroxyl's": {"mean_change_from_the_perfect_film_of_the_12_within_4_Å_eV": -0.01, "greatest_eV": {"here": 0.86, "at_the_same_sites_in_the_perfect_film": 0.9}, "number_over_+0.8_eV": {"here": 1, "at_the_same_sites_in_the_perfect_film": 1}}, "rough_addition_to_the_shifts_beside_the_defect_if_it_were_alone,_with_no_background_or_free_carriers,_as_a_point_charge_in_the_film's_calculated_static_permittivity_eV": -0.2, "mean_seconds_for_one_hole_on_16_vCPUs,_with_the_last_two_starting_from_r²SCAN's_orbitals": {"the start in PBEsol": 235, "r²SCAN": 389, "LAK": 576, "HSE06": 2653}, "run_times": ["r²SCAN ground state, with core levels and field gradients, in VASP, 2 runs (161 to 162 atoms): 639 to 692 s each on 16 vCPUs (AMD EPYC).", "single points with a core hole in r²SCAN, then LAK, then HSE06, in VASP, 3 runs (162 atoms): 3,391 to 4,236 s each on 16 vCPUs (Intel Xeon).", "LAK ground state, with core levels and field gradients, in VASP (162 atoms): 748 s on 16 vCPUs (AMD EPYC).", "HSE06 ground state, with core levels and field gradients, in VASP (162 atoms): 3,993 s on 16 vCPUs (AMD EPYC)."]}